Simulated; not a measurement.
{"film": "amorphous In–Ga oxide (In:Ga = 1:2)", "defect": "one added H", "method": "Plane-wave PAW DFT in VASP 6.6.1, with the potentials In_d, Ga_d_GW, Zn, O and H, at 450 eV, in a periodic amorphous cell of about 72 metal atoms, made self-consistent at the one k-point (¼, ¼, ¼). Each run begins with a rough one in PBEsol, which in a charged cell gives a BRMIX warning, as it starts from neutral atoms. Every run is a single point at a structure that r²SCAN relaxed in our DFT code, in a cell that a learned potential had quenched. A defect's structure is a minimum from a search about one site. It needn't be the lowest there, nor its charge the stable one. The cell has one defect for about 100 O, and a uniform background cancels any charge. Its O are matched to the perfect film's by the least movement, which also names any vacant site, and a distance from the defect is from the nearest of that site and its H. r²SCAN and LAK are meta-GGAs, and HSE06 is a screened hybrid. A shift is a core electron's binding energy, as XPS sees it, less its element's mean in the perfect cell. An initial-state shift has no hole, and is that of the depth of r²SCAN's 1s level, for the metals too. A shift with the hole comes from the cost in total energy of taking an electron from one atom's O 1s, In 3d, Ga 2p or Zn 2p shell and out of the cell, while the valence electrons relax, without spin, and the atoms and the other core electrons are held. That cost less the 1s level's depth is set against its mean over eight O, or two atoms of that metal, drawn at random from the perfect cell, and the difference is added to the initial-state shift. A defect's cell is aligned with the perfect one on the levels of the half of the atoms that lie furthest from the defect. The atoms described are any hydroxyl's O, the nearest metal to any H on metal and, where electrons are trapped, the nearby metal or pair of metals whose spheres gain most s electrons in r²SCAN. Beside an H, those must also match the metals that hold the electrons in our DFT code. If that leaves no O or no metal, the most changed one is added, which is that within 4 Å whose 1s level the defect moves most, up or down. In, Ga and Zn count as bonded to O within 2.65, 2.35 and 2.5 Å, and to H within 2.45, 2.2 and 2.25, and H to O within 1.3.", "film's_making": "The film is modelled by 8 cubic, periodic and stoichiometric cells of 180 atoms, with no surface and no hydrogen of their own. A learned potential cooled each from a melt, at 10 K/ps from 1,900 to 700 K, at no pressure. r²SCAN relaxed the cells to zero pressure, though a cube keeps a shear stress of about 1 GPa, and aged them: it put a vacancy (neutral, and +2) or a proton at each O, or a hydride beside each metal atom, relaxed, undid that and relaxed again, and kept any form that was over 0.04 eV lower with no O–O or metal–metal bond. A wider search can still find lower ones. A sputtered or ALD film isn't made so, and its structure may differ.", "known_errors": "An initial-state shift can have the wrong sign beside a defect: in our first 450 or so defects, r²SCAN's hole added 0.4 to 1.0 eV at a hydroxyl, and took 0.3 to 1.0 eV from a metal with trapped electrons, 0.2 ± 0.1 from a hydride's metal and 0.1 ± 0.2 from an O beside a vacancy. Beside a charged defect that was alone, with no free carriers, the shifts would be roughly 0.2 eV higher for each positive charge and lower for each negative one, which can be 100% of them, and that isn't added. The few drawn atoms leave the zero of the shifts with a hole unsure by about 0.04 eV, or 8% of a shift of 0.5 eV. In five defects' cells, a cutoff of 600 eV or four k-points moved r²SCAN's shifts by at most 0.01 eV, or 2% of their mean size. Between gases, such shifts were within about 5% of those of PySCF with all electrons, though each metal had only two or three gases. No larger cell was tried, and no second code has repeated a film.", "lab_check": "Against hydroxyls' measured O 1s shifts in eight crystalline hydroxides and oxyhydroxides, r²SCAN's were 14% (0.16 eV) off on average, mostly too small, which passes our bar of 25%. LAK's and HSE06's were 12% off. In amorphous InGaZnO₄, ZnGa₂O₄ and ZnAl₂O₄, seven separations of O 1s from a metal's line, less the same in that metal's own oxide, were 92% (0.23 eV) off in r²SCAN, which misses that bar, though the sources themselves scatter by 0.1 to 0.3 eV. The shifts of metal–metal bonds in GaSe and InSe had the right sign and were 33% too small, but are too few for a test. No shift at a vacancy or a hydride was checked.", "series": "XPS shifts: added H atoms in amorphous In–Ga oxide (In:Ga = 1:2)", "cell": {"name": "cell 5, site 73", "atoms_with_no_defect": "In24 Ga48 O108", "side_Å": 13.04, "film's_density_g/cm³": 5.82}, "charge": "+1", "hydrogen_is": "a hydroxyl", "atoms_within_4_Å_of_the_defect_or_described_below,_by_their_numbers_in_this_cell,_xyz_in_Å": "H 180: 0.00 0.00 0.00; O 138: -0.05 -0.38 0.91; O 114: 0.35 0.17 -1.65; Ga 61: -0.83 -2.09 0.61; O 73: 2.24 1.27 0.14; O 117: -0.97 2.38 -0.32; Ga 50: -1.11 1.40 -1.97; In 1: 1.07 1.79 1.77; Ga 40: 1.80 1.46 -1.64; O 111: -2.17 -1.79 -0.61; Ga 71: -1.35 -0.04 2.59; Ga 42: 1.19 -1.28 -2.44; O 143: -2.73 0.50 1.36; O 110: -0.87 1.89 2.50; O 119: -2.85 0.85 -1.50; Ga 32: -3.33 -0.37 -0.19; In 4: 3.37 -0.56 0.29; O 120: 2.61 -1.78 -1.35; O 158: 2.42 -1.89 1.60; Ga 43: -2.37 2.34 0.95; O 84: -1.46 -2.09 2.36; O 157: 0.16 -3.53 0.22; O 76: 0.42 -0.36 3.54; O 104: 0.57 2.75 -2.25; O 88: 0.04 -2.68 -2.64; O 96: 0.92 3.75 1.04", "about_this_form": ["The film doesn't go back once this defect is undone, so its changes include a lasting rearrangement."], "atoms": [{"line": "O 1s of atom 138", "is": "a hydroxyl's O", "neighbours_(and_how_many_O_each_metal_has)": "Ga at 1.90 Å (4 O), Ga at 2.15 Å (6 O), In at 2.59 Å (5 O); H at 0.986 Å", "from_the_defect_Å": 0.99, "in_the_perfect_film": "Ga at 1.86 Å (4 O), Ga at 1.87 Å (4 O), In at 2.29 Å (5 O)", "moved_from_there_Å": 0.59, "initial-state_shift_in_r²SCAN_eV": 0.56, "of_which_the_change_from_the_perfect_film_eV": 0.63, "shift_with_the_hole_eV": {"r²SCAN": 1.2, "LAK": 1.33, "HSE06": 1.2}}, {"line": "In 3d of atom 1", "is": "the most changed metal within 4 Å", "neighbours": "O at 2.07, 2.08, 2.09, 2.10 and 2.59 Å; nearest metal Ga at 3.14 Å", "from_the_defect_Å": 2.73, "in_the_perfect_film": "O at 2.06, 2.09, 2.13, 2.16 and 2.29 Å; nearest metal Ga at 3.04 Å", "moved_from_there_Å": 0.28, "initial-state_shift_in_r²SCAN_eV": 0.29, "of_which_the_change_from_the_perfect_film_eV": 0.29, "shift_with_the_hole_eV": {"r²SCAN": 0.26, "LAK": 0.28, "HSE06": 0.27}}], "other_atoms_within_4_Å": {"columns": "the atom (and its neighbours), its distance from the defect in Å, its initial-state shift in r²SCAN, and the change in that from the perfect film, in eV", "rows": ["O 114 (Ga3) 1.70 0.45 0.21", "Ga 61 (4 O) 2.33 0.13 0.22", "O 73 (In2Ga) 2.57 0.26 0.03", "O 117 (Ga3) 2.59 -0.08 -0.20", "Ga 50 (5 O) 2.66 0.31 -0.05", "Ga 40 (4 O) 2.84 0.30 0.10", "O 111 (InGa2) 2.88 0.30 0.10", "Ga 71 (6 O, was 4 O) 2.92 0.28 0.00", "Ga 42 (4 O) 3.00 0.15 0.04", "O 143 (Ga3) 3.09 0.08 -0.29", "O 110 (InGa3, was InGa2) 3.26 0.08 0.13", "O 119 (Ga3) 3.33 -0.36 -0.14", "Ga 32 (4 O) 3.35 -0.10 -0.09", "In 4 (5 O) 3.43 0.00 0.01", "O 120 (InGa2) 3.44 0.45 0.01", "O 158 (In2Ga) 3.46 0.19 -0.09", "Ga 43 (5 O, was 4 O) 3.46 -0.12 -0.16", "O 84 (Ga3, was InGa2) 3.47 0.36 0.38", "O 157 (In2Ga) 3.54 0.08 0.20", "O 76 (Ga3) 3.58 0.02 0.01", "O 104 (Ga4) 3.60 0.65 -0.10", "O 88 (InGa2) 3.77 -0.10 -0.03", "O 96 (In2Ga) 3.99 -0.08 0.07"]}, "initial-state_shifts_in_r²SCAN_of_the_cell's_107_O_other_than_a_hydroxyl's": {"mean_change_from_the_perfect_film_of_the_15_within_4_Å_eV": 0.02, "greatest_eV": {"here": 1.12, "at_the_same_sites_in_the_perfect_film": 0.81}, "number_over_+0.8_eV": {"here": 2, "at_the_same_sites_in_the_perfect_film": 2}}, "rough_addition_to_the_shifts_beside_the_defect_if_it_were_alone,_with_no_background_or_free_carriers,_as_a_point_charge_in_the_film's_calculated_static_permittivity_eV": 0.2, "mean_seconds_for_one_hole_on_16_vCPUs,_with_the_last_two_starting_from_r²SCAN's_orbitals": {"the start in PBEsol": 278, "r²SCAN": 442, "LAK": 630, "HSE06": 2871}, "run_times": ["r²SCAN ground state, with core levels and field gradients, in VASP, 2 runs (180 to 181 atoms): 525 to 662 s each on 16 vCPUs (Intel Xeon).", "single points with a core hole in r²SCAN, then LAK, then HSE06, in VASP, 2 runs (181 atoms): 3,860 to 4,588 s each on 16 vCPUs (AMD EPYC).", "LAK ground state, with core levels and field gradients, in VASP (181 atoms): 816 s on 16 vCPUs (Intel Xeon).", "HSE06 ground state, with core levels and field gradients, in VASP (181 atoms): 2,422 s on 16 vCPUs (Intel Xeon)."]}